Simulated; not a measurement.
{"formula": "Ni2IrPt3", "space_group": "Cmmm", "property": "orbital make-up of the electronic states", "method": {"name": "r²SCAN, with Löwdin's projections of the states", "program": "our DFT code", "known_error": "In our tests on 61 crystals, our DFT code and VASP agreed within 0.05 eV on a centre and 1 point on a share nine times in ten, but another choice of orbitals often changes a share by 10 to 60% of itself, and typically moves a centre by 0.1 eV, or by 0.3 for an early metal's d and 0.7 for a metal's p."}, "notes": ["Our DFT code projects the states on free atoms' orbitals, made orthogonal by Löwdin's method, and our own script averages over energy, so counts and shares are approximate.", "A shell's centre is the mean energy of the middle 80% of its filled states, over all its element's atoms, and its marks are the means around their 10% and 90% points. Its count includes its share of the bonds, so a formally empty shell has one too.", "Energies are from the Fermi level, and states are counted down to −12 eV. A shell may have gaps between its marks, so its centre is a mean and needn't be a level. Weight in a distant band can pull a mark far out, and the centre too.", "Densities of states are of both spins, and are converged to about 5%, except beside narrow peaks and in dips. Those at the Fermi level are averaged over about 0.1 eV, so beside a steep edge they take in its tail.", "The rest of the states lies in shells that aren't named, such as most elements' outer s, or in no orbital, as between the atoms. Most metals' empty p shells aren't projected on, so their neighbours' counts and shares take in part of that weight.", "These states are calculated without spin–orbit coupling, which would split Ir 5d and Pt 5d.", "The remaining notes are on the crystal's structure and ground state.", "r²SCAN can give a metal moments that are too large, or that the real one lacks, and can choose the wrong order."], "values": {"filled_shells": {"Ni 3d": {"electrons_per_atom": 8.7, "centre_eV": -1.98, "lower_mark_eV": -4.3, "upper_mark_eV": -0.5}, "Ir 5d": {"electrons_per_atom": 7.9, "centre_eV": -3.36, "lower_mark_eV": -6.5, "upper_mark_eV": -0.5}, "Pt 5d": {"electrons_per_atom": 8.9, "centre_eV": -3.95, "lower_mark_eV": -6.4, "upper_mark_eV": -1.1}}, "states_at_the_fermi_level_per_eV_per_atom": 1.12, "mean_states_per_eV_per_atom_in_ranges_from_the_fermi_level": {"−1.5 to 0 eV": 1.46, "−0.3 to 0 eV": 1.35, "0 to 0.3 eV": 1.16, "0 to 1.5 eV": 0.69}, "shares_at_the_fermi_level_percent": {"Ni 3d": 36, "Pt 5d": 34, "Ir 5d": 24, "the rest": 6}, "states_at_the_fermi_level_per_eV_per_atom_of_its_element": {"Ni 3d": 1.2, "Ir 5d": 1.63, "Pt 5d": 0.76}}, "structure": {"cell": {"a": 3.839, "b": 11.511, "c": 7.423}, "sites": [["Ni", "2a", 0, 0, 0], ["Ni", "2d", 0, 0, 0.5], ["Ni", "4i", 0, 0.3332, 0], ["Ir", "4j", 0, 0.334, 0.5], ["Pt", "4l", 0, 0.5, 0.241], ["Pt", "8n", 0, 0.1655, 0.2401]], "relaxed_in": "r²SCAN", "starting_structure": "a calculated one from the Alexandria database"}, "ground_state": {"method": "r²SCAN", "program": "our DFT code", "energy_above_hull_meV_per_atom": 77, "magnetic_order": "ferromagnetic"}, "notes_on_the_results": {"notes": ["Within 1.5 eV of the Fermi level the density of states, per eV and atom and averaged over about 0.1 eV, is highest (1.80) at −1.10 eV. Within 1.5 eV of the Fermi level it is lowest (0.27) at the upper end of that range."]}, "run_times": {"this_property": ["Our DFT code, r²SCAN single point with density of states (12 atoms, 500 k-points, 2,916-point k-mesh for the density of states, spin-polarised): 5.1 min on 16 vCPUs (Intel Xeon)."]}}